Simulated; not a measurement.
{"formula": "TlPb2BrF4", "space_group": "P4/mmm", "property": "refractive index and optical absorption", "method": {"name": "r²SCAN by independent particles, moved to HSE06's gap, without excitons, local fields, phonons or spin–orbit coupling", "program": "dft", "known_error": "In our tests on 54 crystals with direct gaps over 1.2 eV, it missed the refractive index measured below the gap by 3% on average, while Abbe numbers were about a quarter too high, and absorption near the edge was often only half the measured."}, "notes": ["If p, d or f levels of Tl and Pb form a band edge, spin–orbit coupling mixes them, which can shrink the spread between polarisations.", "The onsets share the error of HSE06's gap. In our tests on ten halides of Tl or Pb, HSE06 without spin–orbit coupling missed the measured gap by 0.3 eV on average, either way.", "In our tests on five halides of Tl or Pb, HSE06's gap with the coupling was 0.4 to 1.0 eV narrower than the measured one.", "The remaining notes are on the crystal's structure and ground state.", "Without spin–orbit coupling, the gap in r²SCAN of a halide of Tl or Pb is typically about 10% too narrow.", "With spin–orbit coupling a gap in r²SCAN is usually too narrow, so it needn't be nearer the real one than the gap without."], "caution": "Some of these results are doubtful; see the notes after them.", "structure": {"cell": {"a": 4.095, "c": 10.276}, "sites": [["Tl", "1a", 0, 0, 0], ["Pb", "2h", 0.5, 0.5, 0.3048], ["Br", "1b", 0, 0, 0.5], ["F", "4i", 0, 0.5, 0.1906]], "relaxed_in": "r²SCAN", "starting_structure": "a calculated one from the Alexandria database"}, "values": {"refractive_index_at_long_wavelengths": 1.97, "electronic_permittivity": 3.87, "refractive_index_at_589_nm": 2.03, "refractive_index_at_589_nm_by_polarisation": {"across c": 2.05, "along c": 1.99}, "birefringence_at_long_wavelengths": 0.054, "birefringence_at_589_nm": 0.063, "abbe_number": 21, "onset_of_direct_absorption_at_1_per_μm_eV": 3.96, "onset_above_band_gap_eV": 0.15, "onset_of_direct_absorption_at_10_per_μm_eV": 4.86, "direct_absorption_at_589_nm_per_μm": 0, "efficiency_of_an_ideal_solar_cell_0.5_μm_thick_by_direct_absorption_percent": 0.1}, "ground_state": {"method": "r²SCAN", "program": "dft", "energy_above_hull_meV_per_atom": 48, "magnetic_order": "none"}, "notes_on_the_results": {"notes": ["Every transition is moved up by 0.53 eV, which makes the least direct gap 3.88 eV, as in HSE06. The band gap in HSE06 is 3.81 eV, and without phonons nothing is absorbed between the two.", "The transition across r²SCAN's least direct gap, at Z, is allowed: its Kane energy 2|p|²/m is 1.53 eV, as a mean over polarisations (0.00 across c and 4.6 along c).", "Some polarisation reaches 1 per μm at 3.89 eV, and at 4.36 eV all of them do, a spread of 0.47 eV. By axis, it is first reached at 4.36 eV across c and 3.89 eV along c.", "Up to 11 eV, the mean ε₂, smoothed by 0.1 eV, has peaks of 5.4 at 5.4 eV, 5.5 at 6.2 eV and 3.4 at 9.3 eV.", "Spin–orbit coupling, which is left out, narrows the least direct gap by 0.28 eV, and may move the onsets by as much."]}, "run_times": {"this_property": ["HSE06 single point with band energies (8 atoms, 36 k-points, bands at 5 k-points): 6 s on 16 vCPUs (Intel Xeon).", "r²SCAN single point with independent-particle optics (8 atoms, 100 k-points, 50-point k-mesh for the optics, 72 bands, k·p interpolation between the k-points): 26 s on 4 vCPUs (Intel Xeon).", "r²SCAN single point with independent-particle optics (8 atoms, 100 k-points, 1 k-point for the optics, 16 empty bands): 9 s on 4 vCPUs (Intel Xeon).", "Together these used 3.9 vCPU-minutes."]}}